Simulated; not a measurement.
{"formula": "BaZrO3", "space_group": "Pm-3m", "property": "quasiparticle band gap", "method": {"name": "G₀W₀ from r²SCAN, without phonons or spin–orbit coupling, but for the values that name the coupling", "program": "dft", "known_error": "In our tests on 47 oxides of early transition metals, G₀W₀ from r²SCAN was nearly always too wide: by 0.3 eV on average against ten band gaps, and by 1.2 against 37 edges of absorption. With Ti, V or Cr that is probably partly because our basis is incomplete."}, "notes": ["For the gap with spin–orbit coupling, each band edge is moved as the coupling moves it in r²SCAN.", "Excitons absorb light below this gap: by some tens of meV in a covalent semiconductor, by up to several tenths of an eV in an oxide, and by 1 to 4 eV where molecular ions or separate groups, such as NO₂⁻ or VO₄³⁻, hold them.", "The DFT code gives the quasiparticle levels, and our own scripts extrapolate them in plane waves and k-points and interpolate them onto a denser mesh of k-points."], "values": {"band_gap_eV": 5.16, "gap_type": "indirect", "valence_top_at": "R", "conduction_bottom_at": "Γ", "least_direct_gap_eV": 5.47, "least_direct_gap_at": "Γ", "numerical_error_eV": 0.07, "quasiparticle_weight_at_valence_top": 0.76, "quasiparticle_weight_at_conduction_bottom": 0.82, "gap_between_the_same_states_in_r²SCAN_eV": 3.73, "gap_between_the_same_states_with_bare_exchange_eV": 13.8, "band_gap_with_spin_orbit_eV": 5.13, "least_direct_gap_with_spin_orbit_eV": 5.41}, "measured": ["Measured: band gap 4.76 eV (cubic perovskite, UV-visible transmittance).", "Measured: band gap 5.3 eV (cubic perovskite).", "Measured: smallest direct gap 4.89 eV (cubic perovskite, UV-visible transmittance).", "Measured: smallest direct gap 5.3 eV (cubic perovskite, Gamma-Gamma).", "Measured: smallest direct gap 5.3 eV (cubic perovskite, Γ-Γ)."], "structure": {"cell": {"a": 4.205}, "sites": [["Ba", "1a", 0, 0, 0], ["Zr", "1b", 0.5, 0.5, 0.5], ["O", "3c", 0, 0.5, 0.5]], "relaxed_in": "r²SCAN", "starting_structure": "a measured one from the Crystallography Open Database"}, "ground_state": {"method": "r²SCAN", "program": "dft", "energy_above_hull_meV_per_atom": 0, "band_gap_eV": 3.73, "magnetic_order": "none"}, "notes_on_the_results": {"notes": ["On 128 k-points, with the screening and the empty bands cut off at 100 eV, G₀W₀'s gap is an unconverged 4.75 eV. Extrapolating the mesh, from 32 and 128 points, changes that by +0.01 eV. Extrapolating the basis, by runs with harder PAW files and cutoffs of up to 400 eV on a coarser mesh, and by a remainder that is fitted to higher cutoffs in small cells, changes it by +0.40 eV. The numerical error is about ±0.07 eV, mostly from the basis."]}, "run_times": {"this_property": ["G₀W₀@r²SCAN quasiparticle energies with their ground state, 6 runs (5 atoms): from 4 s (2×2×2 k-mesh, 189 bands, 100 eV screening cutoff) to 6.0 min (2×2×2 k-mesh, 1,371 bands, 400 eV screening cutoff) on 4 vCPUs (Intel Xeon), summing to 8.8 min.", "r²SCAN single point with band energies (5 atoms, 128 k-points, bands at 10 k-points): 1 s on 4 vCPUs (Intel Xeon).", "r²SCAN+SOC single point with band energies (5 atoms, 128 k-points, with a search for the band edges): 15 s on 16 vCPUs (Intel Xeon).", "Together these used 39 vCPU-minutes."]}}